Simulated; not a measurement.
{"film": "Mo5Si3", "face": "Mo₅Si₃(110)", "precursor": "MoO2Br2", "co_reactants": ["SiH3CH3"], "about": "A calculated cycle of thermal atomic layer deposition (ALD), in growth on one face of the film itself, so it says nothing of nucleation on another material. Its values are calculated, and use a measurement only where they say so. The precursor and the process may never have been tried, and volatility wasn't calculated. * marks an adsorbed species, (g) a gas and (s) a solid. Formulas show which atoms are joined, and no multiple bonds.", "caveat": "In rev-vdW-DF2's tests of this slab with Cl, CO and an adatom, a finer k-mesh than the energies' moved an energy of adsorption by up to 0.01 eV (0.7%), a wider cell (where the site was the same) by 0.010 eV (0.5%), and more held layers by 0.11 eV (5.8%), where the percentages are of those energies' mean size.", "series": ["Thermal ALD on Mo₅Si₃(110) with SiH3CH3, in which the metal's precursor changes", "Thermal ALD on Mo₅Si₃(110) from MoO2Br2, in which the co-reactant changes", "Thermal ALD from MoO2Br2 and SiH3CH3, in which the film or its face changes"], "conditions": "MoO2Br2 at 10 Pa for 2 s, then SiH3CH3 at 100 Pa for 10 s, each followed by 5 s in vacuum.", "method": {"slab": "The slab was cut from the crystal at rev-vdW-DF2's lattice (a = 9.661, c = 4.905 Å), and is 6.8 Å thick, with its lowest 39% of atoms held and Si outermost. In rev-vdW-DF2 it had the lowest surface energy of 18 endings of 3 low-index faces that aren't polar, each in its smallest cell, at chemical potentials midway between those of the film's equilibria with its two neighbouring solids.", "dft": "Plane-wave PAW DFT in our DFT code. Each adsorbed fragment and each step was calculated alone on a slab about 11 to 14 Å wide. Learned potentials proposed poses and paths, and rev-vdW-DF2 gave the structures and the adsorbates' harmonic vibrations. r²SCAN+rVV10, optB88-vdW and RPBE are single points on those. optB88-vdW is close kin to rev-vdW-DF2, so their agreement shows little. RPBE has no dispersion, and can leave a molecule unbound on those structures, which acts as a false barrier to its landing, so its kinetics means little for bulky precursors.", "network": "The steps were listed by rule: the loss of each ligand, the scissions of small fragments, chosen transfers of H and of ligands, and the ways to volatile products. A step outside that list may be faster. A metal complex or silane that any of our cycles doses is taken only in the pose in which it lands, even where a step makes it on the face. Some have a form that is lower by 0.2 to about 2 eV, so such a step can be far too slow. No step here joins C* to C2*, which can matter. ", "rates": "Harmonic transition-state theory, on the adsorbates' own modes less a saddle's lowest, with those under 50 cm⁻¹ raised to that, and ideal gases with their full entropy. There's no tunnelling, and equivalent paths count once. Diffusion and a molecule's landing in its adsorbed state are assumed to have no barrier. An atom joins or leaves a solid, with no barrier, as a bare adatom. On a flat face a lone one usually lies well above the solid, so the last ligand may leave more easily at a real step or island. A metal atom can also do so with one of the face's O, as at a kink, and in a further run with one halogen. Either can give etching, which may or may not be real. Where DFT's layers of a compound film's own elements, or of Al or Zn, gather into islands, atoms also pass straight between those and the solids, which can speed etching as well as growth, though a step's values are a lone adatom's. Other atoms first have to leave theirs.", "simulation": "Our own mean-field rate equations, with 15 sites a nm² and nothing fitted to measurements, ran from the clean face for up to 100 cycles. Residues can go on building up for thousands, so even a growth that isn't marked as still changing may later fall, or stop. By-products never return, one with a metal, Si or B but no C or H leaves no faster than its vapour pressure in that functional allows (where it isn't also a reactant, and the calculated solids and 100 Pa of O2 can make it up; RPBE's is often many powers of ten above the others', and can give false etching), and the face keeps its structure. In a cycle, residues stay on top and block the face, and a solid that their chemical potentials favour is only noted. The precursor was also run by itself, on the steps that all its cycles on this face share, and once more with its metal's carbides, nitrides, oxides and phosphides free to grow and one atomic layer of the film within reach. Any carbon of its own can also become graphite, with no barrier, in a third such run, and in no other. In those three its own O, and its N except on a nitride, are crowded as its other fragments are. No other solid has a surface of its own, so the model can miss the growth of an oxide that ends a real window. The cycles ended sooner only where they repeated exactly, or were very slow to integrate. Any others are marked as still changing if their deposit varied by over 5% plus 0.005 atoms a nm² in the last 30, unless they swing. A swing's mean can depend on the time steps. The metal and each calculated compound of the film's two elements can grow, with no barrier to nucleation or to mixing, though a bare metal atom reaches a compound only through its pure solid, and one atomic layer of the earlier film can react in each cycle, or in the whole of a reactant's run by itself. Many windows rest on that depth. Si or B that nothing takes up stays adsorbed, so its dose limits itself by assumption. Bare foreign adatoms that are under 1e-20 a site name no solid, unless the face also holds islands of them, or bare carbon chains.", "crowding": "A fragment's binding weakens as in DFT's layers of it, or of one with the same two or more atoms other than H, and steeply beyond the densest, which a small cell can make too sharp for a large ligand. Any other, and NH3, is raised by the layer's spreading pressure times its van der Waals footprint, and if it's volatile by at most its binding. Any attraction in DFT's layers is left out, unless single atoms gather into islands. A gas with a calculated vapour pressure counts as volatile above 1e-4 Pa, a sharp switch that can itself start or stop the growth. Only this cycle's own layers lend their curves, so another cycle on this face may crowd the same fragment differently. A molecule that may lie on top of the layer takes almost no room, so one that evaporates slowly can pile up past a layer. A metal complex's saddle is raised as its reactants are, and any other by the mean of its two sides. There are no hydrogen bonds between unlike species, so NH3 and H2O are hindered too much. In 5678 of our rev-vdW-DF2 calculations of a fragment or a saddle in a layer of another, made after this rule was chosen, the mean rise was 0.52 eV, and 0.80 eV by this rule, whose mean error was 0.50 eV (77% of the rises' mean size). 40% of those layers were of O, CO, Cl or F, and 75% on pure metals. A full layer can jam, since a step's products need their whole size in it, which can give a false lack of growth. Growth can be very sensitive to those sizes: making one residue 7% smaller cut one cycle's a hundredfold, and giving fragments that differ only in H their own sizes, in place of one, moved some onsets by over 200 K, in several functionals alike. The model also assumes that H crowds only H, that bare metal atoms crowd only each other, that a co-reactant's own O, N, halogen, Si, B, Al or Zn species crowd only each other (but for O beside a halide or oxide precursor), and that all the rest crowd each other. In DFT's layers those groups do crowd each other. The assumption stands in for a real layer's defects and for reactions on top of it, so the groups' amounts can add up to more than a real face holds. One further run has a single group."}, "checks_against_measurements": ["This model missed our pass mark against published processes (70% of each outcome right, and temperatures within 50 K, better than guessing their median and 75% in order). So did an earlier version, whose cases guided its changes. It ran at its own doses, on flat faces, and is fitted to no case, but wasn't built blind to any. Growth counted, self-limited or not, at any temperature that the paper tried, unless one foreign solid stayed favoured. The figures are rev-vdW-DF2's. Its new cases are too few for a pass. Of 6 processes that grew the metal, it grew it in 3, but all of those are just old cases with one more dose. In 6 that grew an oxide or a nitride, it grew no metal, but nothing else either. For 7 precursors, its temperatures of decomposition were a mean 219 K from the published ones (42% of the absolute temperature; +162 K with its sign), or 120 K (23%; +40 K) if their carbon can become graphite, against 85 K for guessing their median. Many of the published ones are only upper bounds, and one is disputed. On the old cases, which are no test of the changes, it grew the metal in 19 of the 24 that did (RPBE in 4, and rev-vdW-DF2 in 2 if every adsorbate crowds every other), and wrongly in 3 of the 11 that didn't. It was off by 78 K (16%; +58 K) in 18 lowest reported temperatures of growth, against 47 K for guessing, and by 267 K (50%; +255 K) in 8 of decomposition, or 126 K (24%; +37 K) with graphite, against 86 K. Temperatures outside 50 to 650 °C count as those ends, and without graphite 9 of the 15 precursors didn't decompose below 650 °C. Most of the processes that grew the metal burn the ligands of Ru, Rh or Ir, and none confirms the model's growth from a chloride, or of a silicide or an aluminide.", "The model also missed our pass mark on published processes for Co, Cu, Ni, Pt, W and four nitrides, with no silicide or aluminide among them. They were listed beforehand, but the model was then changed after runs on closely related cycles, and a few weren't calculated. In rev-vdW-DF2 it grew the metal in 13 of 15 that did (7 if every adsorbate crowds every other, and 4 in RPBE), though two of those were only a Cu precursor's own decomposition. The count stayed at 13 until more of nitrogen's steps were added, which made it 14, but that came after these results had been seen, so the gain is no test. It grew the metal in just 2 of 12 more that had been set aside as poorer tests. It grew a conducting nitride in 2 of 10 that did, and only from 450 °C. Of 28 that gave an oxide, another nitride or nothing, it wrongly grew the conductor in 11 (4 with that crowding), and nothing in 14. With O₂ or O₃ as the only co-reactant, all 12 processes of Co, Cu, Ni and W really gave oxides, but it gave the metal in 7. It was off by a mean 122 K (23% of the absolute temperature; +89 K with its sign) in 11 lowest reported temperatures of growth, most of all on the nitrides, against 79 K for guessing their median. In 11 temperatures of decomposition, many only bounds and none on Cu or Ni, it was off by 264 K (51%; +264 K), or 135 K (26%; +84 K) with graphite, against 66 K. Those figures count as 650 °C the 2 that didn't grow below that, and the 7 that didn't decompose (1 with graphite).", "Against the tabulated enthalpies of 26 whole reactions of 12 precursors (halides, carbonyls and RuO₄), for each molecule of precursor, the mean absolute error was 1.57 eV (47% of the mean size) in rev-vdW-DF2, 1.59 (47%) in r²SCAN+rVV10, 1.94 (57%) in optB88-vdW and 1.76 (52%) in RPBE. Every one was too far uphill in every method, so the methods' spread doesn't show this error. VASP repeated three of them in all but RPBE, and was a further 0.05 to 0.36 eV uphill (2% to 13% of the error). In rev-vdW-DF2, 93 differences between them of over 0.3 eV (5.1 on average) were 15% off, and 95% had the right sign. So rev-vdW-DF2 missed our pass mark (0.5 eV and 15%). For 3 that burn two precursors' ligands, the mean absolute error was 5.53 eV (8.9% of the mean size) in rev-vdW-DF2, 4.46 (7.1%) in r²SCAN+rVV10, 5.67 (9.1%) in optB88-vdW and 4.88 (7.8%) in RPBE. So rev-vdW-DF2 missed our pass mark (the same).", "Against 15 barriers of small molecules on Ru, Rh, Ir and NiAl, derived from measurements (three are those of functionals that match molecular beams, one of them RPBE), the mean absolute error was 0.41 eV (46% of the mean size) in rev-vdW-DF2, 0.50 (55%) in r²SCAN+rVV10, 0.35 (39%) in optB88-vdW and 0.16 (18%) in RPBE. On average rev-vdW-DF2 put the 7 from the gas 0.56 eV (77%) too low, the 5 splittings on the surface 0.29 eV (31%) too low and the 3 recombinations 0.28 eV (22%) too high. In rev-vdW-DF2, 29 differences between them of over 0.2 eV (0.87 on average) were 58% off, and 86% had the right sign. So rev-vdW-DF2 missed our pass mark (0.2 eV and 25%, with differences under 50% off and 85% right in sign). RPBE met it. Trends between faces are barely tested. No measured case had a halogen, a precursor or a large ligand, or was on Mo or a silicide.", "Against 9 binding energies of H, O and small molecules on Ru, Rh and Ir, derived from measurements, the mean absolute error was 0.33 eV (29% of the mean size) in rev-vdW-DF2, 0.49 (43%) in r²SCAN+rVV10, 0.33 (29%) in optB88-vdW and 0.29 (25%) in RPBE. In rev-vdW-DF2, all of them were too strong. RPBE's error is mostly that of NH₃ and two alkanes, which it binds too weakly or not at all. In rev-vdW-DF2, 7 differences between them of over 0.2 eV (0.61 on average) were 25% off, and 100% had the right sign. So rev-vdW-DF2 missed our pass mark (0.2 eV and 25%, with differences under 50% off and 85% right in sign). Trends between faces are barely tested. No measured case had a halogen, a precursor or a large ligand, or was on Mo or a compound."], "this_network": {"fragments": 78, "steps": {"with a saddle": 119, "with no saddle on their lowest proposed path": 6, "with an estimated top": 6, "dropped, since a fragment of theirs falls apart by itself": 1}, "layers": 15}, "how_steps_are_given": "Each functional's list is the reaction energy and the barrier (electronic, in eV), and log10 of the rate constant per second at 200, 300 and 400 °C. All are for the bare face, and count from reactants that lie apart, so crowding changes them. A rate is the constant times each reactant's coverage, and a landing's is for one site at its dose's pressure. The bonds and the prefactor are rev-vdW-DF2's, and the prefactor goes with the electronic barrier at 300 °C. The lists of fastest steps rank only scissions, chosen transfers and desorption, and not additions or most other reverse steps, which may be faster.", "cycle": {"simulation": "rev-vdW-DF2's at 575 °C", "outcome": "self-limited growth, off the film's composition, with solid SiO2 favoured", "its last cycle's balance for each Mo atom, to two figures, without traces but with side reactions, which an endless supply of gas can make huge": "1.3 MoO2Br2(g) + 4.4 SiH3CH3(g) → MoSi2(s) + 0.076 MoOBr3(g) + 0.19 MoOBr2(g) + 0.96 SiBr2(g) + 0.18 C2H2(g) + 1.4 SiO(g) + 0.87 CO(g) + 8.2 H2(g) + 3.1 CH3(g)", "route": "One closed route along that cycle's net flows, for one unit of MoSi2. Others run beside it, so its net reaction needn't be the balance.", "net": {"reaction": "MoO2Br2(g) + 5 SiH3CH3(g) → MoSi2(s) + SiBr2(g) + 2 SiO(g) + 15/2 H2(g) + 5 CH3(g)", "electronic energy, and free energy at 200, 300 and 400 °C with each gas at 1 bar, in eV": {"rev-vdW-DF2": [12.29, 5.62, 4.41, 3.2], "r²SCAN+rVV10": [12.62, 5.94, 4.74, 3.53], "optB88-vdW": [12.63, 5.95, 4.75, 3.54], "RPBE": [12.3, 5.62, 4.42, 3.21]}, "agreement": "The functionals agree on the sign at 300 °C, where they differ by up to 0.34 eV, or 7% of its mean size.", "by_other_methods": {"about": "Enthalpy at 298 K, partly from measurement. The gases and the solid's free atoms are in each method, in Gaussians, with rev-vdW-DF2's vibrations. The atoms condense by their elements' measured enthalpies of sublimation (CRC Handbook, 2000), and a compound forms from its elements in rev-vdW-DF2. It has no spin–orbit coupling, whose lowering of a heavy atom would put deposition further downhill. No rate or simulation uses it. Against the tabulated enthalpies of 12 reductions of gaseous halides and oxides by H₂, the mean absolute error was 0.46 eV (20% of the mean size) in ωB97M-V, 0.55 (23%) in ωB97M(2) and 0.35 (15%) in CCSD(T). So ωB97M-V missed our pass mark (0.5 eV and 15%). On the 26 reactions by which the slabs' methods were checked, the mean absolute error was 0.72 eV (21% of the mean size) in ωB97M-V, 0.85 (25%) in ωB97M(2) and 0.32 (9.4%) in CCSD(T). On the 3 that burn ligands, the mean absolute error was 1.68 eV (2.7% of the mean size) in ωB97M-V, 1.68 (2.7%) in ωB97M(2) and 0.32 (2.1%) in CCSD(T) (on the 1 that gave a value). No scored case had Rh or Ir.", "enthalpy_at_25_°C_eV": {"CCSD(T)": 10.43, "ωB97M-V": 10.33, "ωB97M(2)": 11.34}}}, "doses": [{"dose": "MoO2Br2", "sum": "MoO2Br2(g) + 3 Si* → MoSi2(s) + SiBr2(g) + 2 O*", "steps": [{"step": "MoO2Br2(g) → MoO2Br2*", "rev-vdW-DF2": [-2.96, 0.0, 3.7, 3.6, 3.6], "r²SCAN+rVV10": [-3.33, 0.0, 3.7, 3.6, 3.6], "optB88-vdW": [-2.85, 0.0, 3.7, 3.6, 3.6], "RPBE": [-0.96, 0.0, 3.7, 3.6, 3.6]}, {"step": "MoO2Br2* → MoO2Br* + Br*, with no saddle by assumption", "note": "Many starts of MoO2Br2* fell apart as they relaxed on the learned potential PET-MAD, so the simulation lets it split and rejoin with no saddle, beside any path that has one. DFT didn't test that.", "reaction_energy_eV": {"rev-vdW-DF2": -0.78, "r²SCAN+rVV10": -0.75, "optB88-vdW": -0.81, "RPBE": -0.83}}, {"step": "MoO2Br* → MoO2* + Br*", "note": "Its lowest proposed path only rose, with no saddle, so the barrier is a lower bound for that path.", "rev-vdW-DF2": [0.05, 0.4, 8.8, 9.6, 10.1], "r²SCAN+rVV10": [0.11, 0.46, 8.2, 9.0, 9.6], "optB88-vdW": [0.01, 0.35, 9.3, 10.0, 10.5], "RPBE": [-0.24, 0.04, 12.6, 12.7, 12.8], "log10_prefactor": 13.0}, {"step": "MoO2* → MoO* + O*", "rev-vdW-DF2": [-0.22, 0.32, 9.1, 9.7, 10.2], "r²SCAN+rVV10": [-0.25, 0.36, 8.7, 9.4, 9.9], "optB88-vdW": [-0.22, 0.32, 9.2, 9.8, 10.2], "RPBE": [-0.27, 0.22, 10.2, 10.6, 10.9], "bonds_at_the_saddle": "Mo–O 3.18 Å", "log10_prefactor": 12.6}, {"step": "MoO* → Mo(s) + O*, as at a kink, with no saddle by assumption", "reaction_energy_eV": {"rev-vdW-DF2": -1.42, "r²SCAN+rVV10": -1.5, "optB88-vdW": -1.4, "RPBE": -0.92}}, {"step": "1/2 Mo(s) + Si* → 1/2 MoSi2(s)", "times": "2", "reaction_energy_eV": {"rev-vdW-DF2": -0.9, "r²SCAN+rVV10": -0.98, "optB88-vdW": -0.83, "RPBE": -0.88}}, {"step": "Br* + Si* → SiBr*", "rev-vdW-DF2": [0.26, 1.01, 2.1, 3.9, 5.3], "r²SCAN+rVV10": [0.26, 1.18, 0.2, 2.4, 4.0], "optB88-vdW": [0.2, 0.95, 2.7, 4.5, 5.7], "RPBE": [0.1, 1.1, 1.1, 3.1, 4.6], "bonds_at_the_saddle": "Si–Br 2.64 Å", "log10_prefactor": 12.8}, {"step": "SiBr* + Br* → SiBr2*", "rev-vdW-DF2": [0.48, 1.05, 1.7, 3.6, 5.0], "r²SCAN+rVV10": [0.52, 1.16, 0.5, 2.6, 4.1], "optB88-vdW": [0.44, 1.04, 1.8, 3.7, 5.1], "RPBE": [0.39, 1.02, 2.0, 3.9, 5.2], "bonds_at_the_saddle": "Br–Si 2.74 Å", "log10_prefactor": 12.9}, {"step": "SiBr2* → SiBr2(g)", "rev-vdW-DF2": [2.64, 2.64, -10.1, -5.4, -2.1], "r²SCAN+rVV10": [2.96, 2.96, -13.5, -8.2, -4.5], "optB88-vdW": [2.63, 2.63, -10.0, -5.3, -2.0], "RPBE": [1.8, 1.8, -1.2, 2.0, 4.2], "log10_prefactor": 17.8}]}, {"dose": "SiH3CH3", "sum": "5 SiH3CH3(g) + 2 O* → 2 SiO(g) + 15/2 H2(g) + 5 CH3(g) + 3 Si*", "steps": [{"step": "SiH3CH3(g) → SiH3CH3*", "times": "5", "rev-vdW-DF2": [-1.25, 0.0, 5.1, 5.0, 5.0], "r²SCAN+rVV10": [-1.38, 0.0, 5.1, 5.0, 5.0], "optB88-vdW": [-1.15, 0.0, 5.1, 5.0, 5.0], "RPBE": [-0.49, 0.0, 5.1, 5.0, 5.0]}, {"step": "SiH3CH3* → SiH2CH3* + H*, with no saddle by assumption", "times": "5", "note": "Many starts of SiH3CH3* fell apart as they relaxed on the learned potential PET-MAD, so the simulation lets it split and rejoin with no saddle, beside any path that has one. DFT didn't test that.", "reaction_energy_eV": {"rev-vdW-DF2": -0.69, "r²SCAN+rVV10": -0.7, "optB88-vdW": -0.73, "RPBE": -0.69}}, {"step": "SiH2CH3* → SiHCH3* + H*", "times": "5", "rev-vdW-DF2": [-0.06, 0.62, 6.7, 7.8, 8.6], "r²SCAN+rVV10": [-0.13, 0.6, 6.9, 8.0, 8.7], "optB88-vdW": [0.02, 0.66, 6.3, 7.4, 8.3], "RPBE": [-0.03, 0.53, 7.6, 8.6, 9.2], "bonds_at_the_saddle": "Si–H 1.83 Å", "log10_prefactor": 13.2}, {"step": "SiHCH3* → SiCH3* + H*", "times": "5", "rev-vdW-DF2": [-0.3, 0.33, 9.7, 10.2, 10.6], "r²SCAN+rVV10": [-0.32, 0.26, 10.5, 10.9, 11.2], "optB88-vdW": [-0.31, 0.33, 9.7, 10.2, 10.6], "RPBE": [-0.31, 0.16, 11.5, 11.7, 11.9], "bonds_at_the_saddle": "Si–H 1.89 Å", "log10_prefactor": 13.1}, {"step": "SiCH3* → CH3* + Si*", "times": "5", "rev-vdW-DF2": [0.54, 1.45, -2.9, -0.2, 1.6], "r²SCAN+rVV10": [0.59, 1.62, -4.6, -1.7, 0.4], "optB88-vdW": [0.63, 1.51, -3.5, -0.8, 1.2], "RPBE": [0.7, 1.6, -4.5, -1.6, 0.5], "bonds_at_the_saddle": "C–Si 2.22 Å", "log10_prefactor": 12.5}, {"step": "CH3* → CH3(g)", "times": "5", "rev-vdW-DF2": [2.36, 2.36, -7.3, -3.1, -0.2], "r²SCAN+rVV10": [2.26, 2.26, -6.2, -2.2, 0.6], "optB88-vdW": [2.3, 2.3, -6.6, -2.6, 0.3], "RPBE": [1.79, 1.79, -1.1, 2.0, 4.1], "log10_prefactor": 17.7}, {"step": "Si* + O* → SiO*", "times": "2", "rev-vdW-DF2": [0.19, 0.59, 6.7, 7.8, 8.6], "r²SCAN+rVV10": [0.29, 0.74, 5.2, 6.5, 7.5], "optB88-vdW": [0.12, 0.58, 6.9, 8.0, 8.7], "RPBE": [0.26, 0.59, 6.8, 7.8, 8.6], "bonds_at_the_saddle": "O–Si 2.30 Å", "log10_prefactor": 13.0}, {"step": "SiO* → SiO(g)", "times": "2", "rev-vdW-DF2": [2.32, 2.32, -7.3, -3.2, -0.3], "r²SCAN+rVV10": [2.62, 2.62, -10.6, -5.8, -2.6], "optB88-vdW": [2.24, 2.24, -6.5, -2.5, 0.3], "RPBE": [1.66, 1.66, -0.3, 2.6, 4.7], "log10_prefactor": 17.2}, {"step": "2 H* → H2*", "times": "15/2", "note": "Its top is the highest of several saddles.", "rev-vdW-DF2": [1.01, 1.18, 2.1, 4.3, 6.0], "r²SCAN+rVV10": [1.17, 1.29, 0.9, 3.4, 5.2], "optB88-vdW": [0.96, 1.14, 2.5, 4.7, 6.3], "RPBE": [0.86, 1.11, 2.8, 5.0, 6.5], "bonds_at_the_saddle": "H–H 0.76 Å", "log10_prefactor": 14.8}, {"step": "H2* → H2(g)", "times": "15/2", "rev-vdW-DF2": [0.06, 0.06, 11.4, 11.4, 11.3], "r²SCAN+rVV10": [0.05, 0.05, 11.5, 11.4, 11.4], "optB88-vdW": [0.07, 0.07, 11.3, 11.2, 11.2], "RPBE": [-0.01, 0.0, 12.2, 12.0, 11.8], "log10_prefactor": 11.9}]}]}, "competing_reactions": {"fastest_steps_of_each_reactant_and_ligand": {"MoO2Br2*": [{"step": "MoO2Br2* → MoO2Br* + Br*, with no saddle by assumption", "values": "as above"}, {"step": "MoO2Br2* → MoOBr2* + O*", "rev-vdW-DF2": [-1.03, 0.4, 9.0, 9.7, 10.2], "r²SCAN+rVV10": [-1.1, 0.45, 8.5, 9.3, 9.9], "optB88-vdW": [-1.04, 0.39, 9.1, 9.8, 10.3], "RPBE": [-1.03, 0.4, 9.0, 9.7, 10.3], "bonds_at_the_saddle": "Mo–O 2.38 Å", "log10_prefactor": 13.2}, {"step": "MoO2Br2* → MoO2Br* + Br*", "rev-vdW-DF2": [-0.78, 0.52, 8.1, 9.0, 9.7], "r²SCAN+rVV10": [-0.75, 0.62, 7.1, 8.2, 9.0], "optB88-vdW": [-0.81, 0.42, 9.2, 10.0, 10.5], "RPBE": [-0.83, 0.14, 12.1, 12.4, 12.5], "bonds_at_the_saddle": "Mo–Br 3.34 Å", "log10_prefactor": 13.6}, {"step": "MoO2Br2* → MoO2Br2(g)", "rev-vdW-DF2": [2.96, 2.96, -11.6, -6.2, -2.5], "r²SCAN+rVV10": [3.33, 3.33, -15.6, -9.6, -5.4], "optB88-vdW": [2.85, 2.85, -10.4, -5.3, -1.7], "RPBE": [0.96, 0.96, 9.7, 11.3, 12.4], "log10_prefactor": 19.7}], "SiH3CH3*": [{"step": "SiH3CH3* → SiH2CH3* + H*", "rev-vdW-DF2": [-0.69, 0.02, 12.7, 12.7, 12.7], "r²SCAN+rVV10": [-0.7, 0.03, 12.6, 12.7, 12.7], "optB88-vdW": [-0.73, 0.02, 12.7, 12.7, 12.7], "RPBE": [-0.69, 0.02, 12.8, 12.8, 12.8], "bonds_at_the_saddle": "Si–H 1.95 Å", "log10_prefactor": 12.9}, {"step": "SiH3CH3* → SiH3CH3(g)", "rev-vdW-DF2": [1.25, 1.25, 3.6, 5.8, 7.3], "r²SCAN+rVV10": [1.38, 1.38, 2.2, 4.7, 6.4], "optB88-vdW": [1.15, 1.15, 4.7, 6.8, 8.2], "RPBE": [0.49, 0.49, 11.7, 12.5, 13.0], "log10_prefactor": 16.8}, {"step": "SiH3CH3* → SiH3* + CH3*", "rev-vdW-DF2": [-0.2, 1.77, -5.9, -2.7, -0.4], "r²SCAN+rVV10": [-0.17, 1.87, -7.0, -3.6, -1.2], "optB88-vdW": [-0.23, 1.85, -6.7, -3.4, -1.0], "RPBE": [-0.05, 1.95, -7.8, -4.3, -1.8], "bonds_at_the_saddle": "C–Si 2.32 Å", "log10_prefactor": 12.9}]}, "the_precursor_alone": {"about": "One dose and purge of the precursor on the clean face at 400 °C, in rev-vdW-DF2's simulation.", "gases_given_off_less_taken_up_per_nm2": {"MoO2Br2(g)": -15, "MoOBr3(g)": 9.3, "MoBr4(g)": 0.051, "SiBr2(g)": 0.049, "MoOBr2(g)": 0.0085}, "left_on_each_nm2": {"O*": 20, "SiBr2*": 0.5}, "one_of_its_routes": "1/12 Mo5Si3(s) + MoO2Br2(g) → 1/4 Mo3Si(s) + 2/3 MoOBr3(g) + 4/3 O*", "steps": [{"step": "MoO2Br2(g) → MoO2Br2*", "values": "as above"}, {"step": "MoO2Br2* → MoOBr2* + O*", "times": "2/3", "values": "as above"}, {"step": "MoO2Br2* → MoO2Br* + Br*, with no saddle by assumption", "times": "1/3", "values": "as above"}, {"step": "MoO2Br* → MoO2* + Br*", "times": "1/3", "values": "as above"}, {"step": "MoOBr2* + Br* → MoOBr3*", "times": "2/3", "rev-vdW-DF2": [0.88, 1.13, 0.8, 2.8, 4.3], "r²SCAN+rVV10": [0.96, 1.21, -0.1, 2.2, 3.8], "optB88-vdW": [0.85, 1.09, 1.2, 3.2, 4.6], "RPBE": [0.72, 0.94, 2.8, 4.5, 5.7], "bonds_at_the_saddle": "Mo–Br 3.46 Å", "log10_prefactor": 12.8}, {"step": "MoOBr3* → MoOBr3(g)", "times": "2/3", "rev-vdW-DF2": [3.66, 3.66, -18.3, -11.7, -7.1], "r²SCAN+rVV10": [3.82, 3.82, -20.0, -13.1, -8.3], "optB88-vdW": [3.55, 3.55, -17.1, -10.7, -6.2], "RPBE": [1.78, 1.78, 1.7, 4.8, 7.0], "log10_prefactor": 20.5}, {"step": "MoO2* → MoO* + O*", "times": "1/3", "values": "as above"}, {"step": "MoO* → Mo(s) + O*, as at a kink, with no saddle by assumption", "times": "1/3", "values": "as above"}, {"step": "3/4 Mo5Si3(s) → 5/4 Mo3Si(s) + Si*", "times": "1/5", "reaction_energy_eV": {"rev-vdW-DF2": 0.93, "r²SCAN+rVV10": 1.01, "optB88-vdW": 0.9, "RPBE": 0.94}}, {"step": "5/3 Mo(s) + Si* → 1/3 Mo5Si3(s)", "times": "1/5", "reaction_energy_eV": {"rev-vdW-DF2": -1.21, "r²SCAN+rVV10": -1.34, "optB88-vdW": -1.14, "RPBE": -1.21}}]}, "by_thermodynamics": {"about": "Each reactant's most favourable overall reaction by itself or with the film, whatever its rate, among the calculated solids and this network's gases, by rev-vdW-DF2's free energy at 300 °C.", "MoO2Br2": {"reaction": "11/8 Mo5Si3(s) + MoO2Br2(g) → 21/8 Mo3Si(s) + SiO2(s) + 1/2 SiBr4(g)", "electronic energy, and free energy at 200, 300 and 400 °C with each gas at 1 bar, in eV": {"rev-vdW-DF2": [-3.68, -2.92, -2.78, -2.64], "r²SCAN+rVV10": [-4.26, -3.5, -3.36, -3.22], "optB88-vdW": [-3.89, -3.13, -2.99, -2.85], "RPBE": [-2.57, -1.81, -1.67, -1.53]}, "agreement": "The functionals agree on the sign at 300 °C, where they differ by up to 1.69 eV, or 63% of its mean size."}, "SiH3CH3": {"reaction": "3/7 Mo5Si3(s) + SiH3CH3(g) → 8/7 MoSi2(s) + MoC(s) + 3 H2(g)", "electronic energy, and free energy at 200, 300 and 400 °C with each gas at 1 bar, in eV": {"rev-vdW-DF2": [-0.16, -1.35, -1.52, -1.71], "r²SCAN+rVV10": [0.06, -1.12, -1.3, -1.48], "optB88-vdW": [0.1, -1.09, -1.27, -1.45], "RPBE": [0.47, -0.71, -0.89, -1.07]}, "agreement": "The functionals agree on the sign at 300 °C, where they differ by up to 0.63 eV, or 51% of its mean size."}}, "decomposition_in_the_gas": {"method": "Single points in Gaussian bases in our DFT code, on PBE0-D3(BJ) structures, for the single steps that a search with the learned potential OrbMol-v2 found likeliest. Saddles have transition-state theory's rates, and bonds that break without one a ceiling, from rejoining at every collision. The rates are for 10 Pa of the vapour in 100 Pa of N2, and are forward ones alone, so less is lost where the products rejoin. Surfaces, chains and routes of several steps aren't counted, and can be far faster. Against 5 measured rates of silanes' and aluminium alkyls' eliminations at high pressure, the rates were off by a mean factor of 18.1 in ωB97M-V, 19.8 in PBE0-D3(BJ) and 86.0 in r²SCAN-D4. As free-energy barriers, in ωB97M-V, 8 differences between them of over 0.2 eV (0.68 on average) were 29% off, and 100% had the right sign. So ωB97M-V missed our pass mark (tenfold, with differences under 50% off and 85% right in sign). No transition metal's rate was checked, nor the slowing at low pressure. These rates aren't in the simulation.", "MoO2Br2": {"fastest_at_400_°C": "MoO2Br2 → MoO2Br + Br", "log10 of a ceiling on the calculated channels' forward rate per second at 200, 300 and 400 °C": {"ωB97M-V": [-20.3, -14.4, -10.3], "PBE0-D3(BJ)": [-22.4, -16.1, -11.7], "r²SCAN-D4": [-24.1, -17.5, -12.9], "ωB97M(2)": [-22.9, -16.5, -12.0], "CCSD(T)": [-22.0, -15.8, -11.5]}}, "SiH3CH3": {"fastest_at_400_°C": "SiH3CH3 → SiHCH3 + H2", "doubts": ["This molecule is one of the check's. At 915 °C and high pressure, ωB97M-V's rate for single molecules is 1.8 times too slow."], "log10 of the calculated channels' forward rate per second at 200, 300 and 400 °C": {"ωB97M-V": [-14.1, -9.2, -5.7], "PBE0-D3(BJ)": [-12.9, -8.2, -4.9], "r²SCAN-D4": [-12.6, -7.9, -4.7], "ωB97M(2)": [-15.1, -10.0, -6.4], "CCSD(T)": [-14.6, -9.5, -6.0]}}}}, "simulated_growth": {"about": "Simulated every 25 °C. Growth is the metal's atoms a nm² in the last cycle, and counts from 0.15. It's unlimited, as in chemical vapour deposition, if it's over 30 or if a dose of the precursor by itself still deposits over a quarter as much after 200 to 1,900 s of it, on the shared steps, which lack any traps or routes that this cycle's add. That deposit may then still be changing, by tenfold or more. What one reactant deposits otherwise is named at about that share, and etching is a net loss of the metal. Such rates assume an endless supply of gas. Self-limited growth needn't be saturated, since the cycle may clear the residues that stop a reactant by itself. A window is where growth is self-limited, the metal's share of the deposit is within 9 at.% of the film's, the precursor doesn't go on depositing with its residues, and no foreign solid is named. One is named only if it's favoured at the end of every dose (in unlimited growth, of the precursor's), among the elements and the incomplete set of compounds, nearly all binary, that were calculated. The face also has to hold over one atom a nm² of each of its foreign elements, even if only in whole ligands, so a solid may be favoured within a window too. Of several, the one that gains most for each of its atoms is named, though another may be more stable. Where the cycles swing, and no solid passes that test in all of them, one that passes it in over half of them is named. All four functionals put every checked deposition from a halide, a carbonyl or RuO4 too far uphill, by about half of its enthalpy's mean size, so a lack of growth, or etching, may be false even where they agree.", "doubt": "MoOBr2 or SiO leaves as fast as its vapour pressure in the model allows at 550 to 650 °C in rev-vdW-DF2; 375 °C in r²SCAN+rVV10; 550 to 650 °C in optB88-vdW; 425 to 550 °C in RPBE. That rate is an upper bound, and the pressure can be several powers of ten off, so any etching, onset or end of growth there is unsure. Near or below the simulated amounts of O*, DFT's layers rebuild the face or react, so their saturation is unsure, and a real face may go on reacting.", "rev-vdW-DF2": {"outcomes": {"50 to 250 °C": "no growth of Mo5Si3, with solid C favoured", "275 to 550 °C": "no growth of Mo5Si3, with solid SiO2 favoured", "575 to 625 °C": "self-limited growth, off the film's composition, with solid SiO2 favoured", "650 °C": "self-limited growth, off the film's composition"}, "°C": [100, 150, 200, 250, 300, 350, 400], "Mo in a cycle": [0, 0, 0, 0, 0, 0, 0], "Si in a cycle": [0, 0, 0.028, 0, 0, 0, 0], "Mo from the precursor alone": [0, 0.0092, 0, 0, 0, 0, 0], "still_changing_in_the_last_cycle": "150 and 225 °C", "earlier_cycles_that_did_grow_where_the_last_doesn't,_if_ten_or_more": {"175 °C": 15}, "at_400_°C_where_the_cycles_give_no_growth": {"left_on_each_nm2": {"O*": 20, "Si*": 18}}}, "r²SCAN+rVV10": {"outcomes": {"50 °C": "no growth of Mo5Si3, with solid SiO2 favoured", "75 to 325 °C": "no growth of Mo5Si3, with solid C favoured", "350 to 650 °C": "no growth of Mo5Si3, with solid SiO2 favoured"}, "°C": [100, 150, 200, 250, 300, 350, 400], "Mo in a cycle": [0, 0, 0, 0, 0, 0, 0], "Si in a cycle": [0, 0, 0.0063, 0.029, 0, 0, 0], "Mo from the precursor alone": [0, 0, 0, 0, 0, 0, 0], "still_changing_in_the_last_cycle": "200 °C", "at_400_°C_where_the_cycles_give_no_growth": {"left_on_each_nm2": {"O*": 20, "Si*": 18}}}, "optB88-vdW": {"outcomes": {"50 to 275 °C": "no growth of Mo5Si3, with solid C favoured", "300 to 550 °C": "no growth of Mo5Si3, with solid SiO2 favoured", "575 to 650 °C": "self-limited growth, off the film's composition, with solid SiO2 favoured"}, "°C": [100, 150, 200, 250, 300, 350, 400], "Mo in a cycle": [0, 0, 0, 0, 0, 0, 0], "Si in a cycle": [0, 0, 0.0078, 0, 0, 0, 0], "Mo from the precursor alone": [0, 0.023, 0, 0, 0, 0, 0], "still_changing_in_the_last_cycle": "150 and 250 to 275 °C", "earlier_cycles_that_did_grow_where_the_last_doesn't,_if_ten_or_more": {"175 °C": 14}, "where_the_layer_swings_from_cycle_to_cycle_so_that_the_last_ones'_mean_is_given": "625 °C", "at_400_°C_where_the_cycles_give_no_growth": {"left_on_each_nm2": {"O*": 20, "Si*": 18}}}, "RPBE": {"outcomes": {"50 °C": "no growth of Mo5Si3, with solid SiO2 favoured", "75 to 250 °C": "no growth of Mo5Si3, with solid C favoured", "275 to 425 °C": "no growth of Mo5Si3, with solid SiO2 favoured", "450 to 475 °C": "self-limited growth, off the film's composition, with solid SiO2 favoured", "500 to 525 °C": "self-limited growth, off the film's composition", "550 to 650 °C": "self-limited growth, off the film's composition; a dose converts or removes nearly all of the main solid within reach, so the amounts may depend on that assumed depth"}, "°C": [100, 150, 200, 250, 300, 350, 400], "Mo in a cycle": [0, 0, 0, 0, 0, 0, 0.022], "Si in a cycle": [0, 0, 0.015, 0, 0, 0, 0.044], "Mo from the precursor alone": [0, 0, 0, 0, 0, 0, -0.005], "at_400_°C_where_the_cycles_give_no_growth": {"left_on_each_nm2": {"Si*": 18, "O*": 9.9}, "most_limiting_step": "SiO* → SiO(g), in the dose and purge of SiH3CH3. Its barrier on the bare face is 1.66 eV. Made ten times faster both ways, it raises the growth a few cycles later from 0.022 to 0.19, the most of 24 tried that pile up no residue. Over the last 20 of 200 more cycles the mean growth is 0.21 with that haste, and 0.022 without. The gas's vapour pressure may be what limits it."}}, "rev-vdW-DF2, if every adsorbate crowds every other": {"50 to 550 °C": "no growth of Mo5Si3, with solid SiO2 favoured", "575 to 650 °C": "self-limited growth, off the film's composition, with solid SiO2 favoured"}, "rev-vdW-DF2, if a metal atom can join or leave the film with one halogen, as at a kink": {"50 to 250 °C": "no growth of Mo5Si3, with solid C favoured", "275 to 550 °C": "no growth of Mo5Si3, with solid SiO2 favoured", "575 to 625 °C": "self-limited growth, off the film's composition, with solid SiO2 favoured", "650 °C": "self-limited growth, off the film's composition"}}, "one_simulated_cycle": {"about": "Cycle 5 of rev-vdW-DF2's simulation at 575 °C, on each nm². Only the largest amounts are given.", "doses": [{"dose": "MoO2Br2", "gases_given_off_less_taken_up": {"MoO2Br2(g)": -0.43, "SiBr2(g)": 0.33, "SiO(g)": 0.15, "MoOBr2(g)": 0.066, "MoOBr3(g)": 0.026}, "left_after_its_purge": {"O*": 20, "Si*": 17}, "change_in_solids": {"MoSi2(s)": 0.34}}, {"dose": "SiH3CH3", "gases_given_off_less_taken_up": {"H2(g)": 2.8, "SiH3CH3(g)": -1.5, "CH3(g)": 1.1, "SiO(g)": 0.32, "CO(g)": 0.3, "C2H2(g)": 0.061}, "left_after_its_purge": {"O*": 19, "Si*": 18}, "change_in_solids": {}}]}, "simulated_window_up_to_400_°C": {"rev-vdW-DF2": "none", "r²SCAN+rVV10": "none", "optB88-vdW": "none", "RPBE": "none", "agreement": "No functional has one.", "rev-vdW-DF2, if every adsorbate crowds every other": "none", "rev-vdW-DF2, if a metal atom can join or leave the film with one halogen, as at a kink": "none"}}